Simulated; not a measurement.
{"material": "amorphous Al₀.₉Si₀.₁O₁.₅₅ on GaAs", "family": "amorphous insulators on silicon, germanium and other cubic channels", "design": {"channel": "GaAs", "host": "Al", "guest": "Si", "share": 0.1, "nitrogen": 0}, "what": "one periodic stack of amorphous Al₀.₉Si₀.₁O₁.₅₅ and GaAs(001), with two interfaces", "formula": "Al54Ga48As40O105Si6", "method": "A stack is periodic, with two abrupt interfaces on GaAs(001), and has no native oxide, interlayer, hydrogen or fixed charge. Both of the channel's faces end in Ga. The insulator has just enough extra anions to take the electrons of the faces' cut bonds. The insulator was melted and quenched between the faces by the learned potential PET-MAD, with every mass set to 25 u, under restraints that keep the channel whole, its back bonds free of anions, the anions apart and the film unpolarised. Then r²SCAN relaxed it for up to about eight steps at one k-point, with the channel's inner planes held, and lined up the two sides by the potentials at their atoms. The insulator's edges are medians over 6 cells of the glass alone, which PET-MAD quenched and r²SCAN relaxed. They are from PBE0 with 1/ε∞ of exact exchange, in one snapshot of PET-MAD's zero-point and 300 K vibrations. The channel's edges are HSE06's at r²SCAN's lattice, with the valence edge raised as spin–orbit coupling raises r²SCAN's. The code is our DFT code, but for the channel's lattice and spin–orbit shift and the glass's ε∞, which are VASP's.", "check_against_measurements": {"summary": "This method failed its check, against internal photoemission from one group on 12 channels and photoemission from seven groups on silicon. Between channels, a change in the insulator's conduction edge over the channel's valence edge was 0.68 eV off (root mean square), where 0.5 was allowed and predicting no change gives 0.70. A change of insulator was 0.69 eV off for electrons, against 0.64, and 0.87 for holes, against 0.92. Without silica, both were about twice as far off as predicting no change. Against internal photoemission, the conduction edges of insulators other than silica lay 0.5 eV too low on silicon, on average, and 0.5 eV too high on germanium. Barriers for holes were 0.7 eV too high on average, and Al₂O₃'s and HfO₂'s on silicon 0.9 to 2.3 eV too high. Nine of the alloy channels weren't compared, SiGe among them. The channel's gap, which the barrier for electrons subtracts, is unchecked, as are the density, the permittivity and the bonds.", "properties": {}}, "caveats": ["The potential feels no long-range field, and it sets where the ions near the interface end up, and so the interface's dipole. Melting eight pairs again in r²SCAN moved their mean barriers by up to 0.7 eV, and the standard errors leave that out.", "A stack has a gap if r²SCAN gives it over 0.3 eV at its one k-point. The others are averaged in, and the mean is unsound if they are the majority.", "By our own rule, a cell is partly crystallised if its cations' strongest Bragg peak is over half a perfect crystal's. Glassy ones have 0.15 to 0.4 of it, and some lie between.", "The hybrid's gaps of these glasses can miss those of real films by about 2 eV either way. Silica's is 9.9 eV against a measured 8.9 (Afanas'ev and Stesmans, 2000)."], "against_photoemission": "This very pair wasn't compared. In the check's Al₂O₃ on GaAs, the insulator's conduction edge over the channel's valence edge is 0.12 eV below one group's measured value, and the barrier for holes is 1.19 eV above what follows from that group's gap of the insulator. This design may miss by another amount.", "this_stack": {"electron_barrier_ev": 1.969, "hole_barrier_ev": 4.298, "r2scan_gap_at_one_k_point_ev": 1.138}, "mean_of_all_stacks": {"electron_barrier_ev": 2.33, "hole_barrier_ev": 3.939, "percent_with_a_gap": 100.0}, "partly_crystallised": false, "strongest_bragg_peak_of_the_cations": 0.165, "mean_atom_of_the_channel_faces": {"bonds_to_insulator_anions": 2.062, "bonds_to_insulator_cations": 0.375, "bonds_along_the_face": 0.0, "share_with_under_four_bonds": 0.125}, "largest_force_left_ev_angstrom": 0.108, "quench_ps": 14.1, "structure_from_learned_potential": {"lattice_angstrom": [[11.336, 0.0, 0.0], [0.0, 11.336, 0.0], [0.0, 0.0, 31.209]], "sites_fractional": [["Ga", 0.0043, 0.9689, 0.4619], ["Ga", 0.2534, 0.2664, 0.4652], ["Ga", 0.0052, 0.5314, 0.4479], ["Ga", 0.2221, 0.7322, 0.4571], ["Ga", 0.5332, 0.022, 0.4659], ["Ga", 0.7539, 0.2408, 0.4417], ["Ga", 0.4719, 0.4603, 0.46], ["Ga", 0.7472, 0.7287, 0.4459], ["As", 0.1311, 0.3834, 0.4123], ["As", 0.3728, 0.1253, 0.4157], ["As", 0.1336, 0.877, 0.4085], ["As", 0.3672, 0.6139, 0.4146], ["As", 0.6198, 0.377, 0.4088], ["As", 0.8948, 0.1107, 0.4097], ["As", 0.6205, 0.8777, 0.4121], ["As", 0.8769, 0.6282, 0.3983], ["Ga", 0.0107, 0.2541, 0.3652], ["Ga", 0.2578, 0.0105, 0.3647], ["Ga", 0.0054, 0.7573, 0.3607], ["Ga", 0.2499, 0.5007, 0.3634], ["Ga", 0.4925, 0.2443, 0.3655], ["Ga", 0.7483, 0.9947, 0.3646], ["Ga", 0.4974, 0.7482, 0.367], ["Ga", 0.7455, 0.499, 0.3614], ["As", 0.125, 0.125, 0.3178], ["As", 0.375, 0.375, 0.3178], ["As", 0.125, 0.625, 0.3178], ["As", 0.375, 0.875, 0.3178], ["As", 0.625, 0.125, 0.3178], ["As", 0.875, 0.375, 0.3178], ["As", 0.625, 0.625, 0.3178], ["As", 0.875, 0.875, 0.3178], ["Ga", 0.0, 0.0, 0.2724], ["Ga", 0.25, 0.25, 0.2724], ["Ga", 0.0, 0.5, 0.2724], ["Ga", 0.25, 0.75, 0.2724], ["Ga", 0.5, 0.0, 0.2724], ["Ga", 0.75, 0.25, 0.2724], ["Ga", 0.5, 0.5, 0.2724], ["Ga", 0.75, 0.75, 0.2724], ["As", 0.125, 0.375, 0.227], ["As", 0.375, 0.125, 0.227], ["As", 0.125, 0.875, 0.227], ["As", 0.375, 0.625, 0.227], ["As", 0.625, 0.375, 0.227], ["As", 0.875, 0.125, 0.227], ["As", 0.625, 0.875, 0.227], ["As", 0.875, 0.625, 0.227], ["Ga", 0.0, 0.25, 0.1816], ["Ga", 0.25, 0.0, 0.1816], ["Ga", 0.0, 0.75, 0.1816], ["Ga", 0.25, 0.5, 0.1816], ["Ga", 0.5, 0.25, 0.1816], ["Ga", 0.75, 0.0, 0.1816], ["Ga", 0.5, 0.75, 0.1816], ["Ga", 0.75, 0.5, 0.1816], ["As", 0.125, 0.125, 0.1362], ["As", 0.375, 0.375, 0.1362], ["As", 0.125, 0.625, 0.1362], ["As", 0.375, 0.875, 0.1362], ["As", 0.625, 0.125, 0.1362], ["As", 0.875, 0.375, 0.1362], ["As", 0.625, 0.625, 0.1362], ["As", 0.875, 0.875, 0.1362], ["Ga", 0.0016, 0.9985, 0.0909], ["Ga", 0.2409, 0.2559, 0.0934], ["Ga", 0.9908, 0.5075, 0.0925], ["Ga", 0.2587, 0.7515, 0.0873], ["Ga", 0.4974, 0.0019, 0.0894], ["Ga", 0.7495, 0.247, 0.0898], ["Ga", 0.4975, 0.5087, 0.0888], ["Ga", 0.748, 0.7545, 0.0911], ["As", 0.112, 0.3753, 0.0493], ["As", 0.3634, 0.1372, 0.047], ["As", 0.1404, 0.8916, 0.0421], ["As", 0.3763, 0.6251, 0.0363], ["As", 0.6355, 0.3886, 0.0451], ["As", 0.865, 0.1063, 0.046], ["As", 0.6172, 0.87, 0.0434], ["As", 0.8606, 0.6212, 0.0465], ["Ga", 0.0018, 0.2291, 0.0082], ["Ga", 0.2373, 0.0474, 0.9911], ["Ga", 0.0208, 0.7305, 0.0189], ["Ga", 0.2199, 0.5004, 0.9997], ["Ga", 0.4651, 0.3014, 0.0116], ["Ga", 0.7458, 0.9731, 0.9933], ["Ga", 0.5459, 0.716, 0.9906], ["Ga", 0.7493, 0.4727, 0.9829], ["O", 0.2562, 0.7958, 0.5077], ["O", 0.6301, 0.7076, 0.7301], ["Al", 0.9287, 0.0486, 0.6697], ["O", 0.664, 0.1232, 0.4681], ["Al", 0.1649, 0.5228, 0.8545], ["Al", 0.9379, 0.9783, 0.565], ["O", 0.825, 0.583, 0.5991], ["Al", 0.2931, 0.3933, 0.9261], ["Al", 0.4067, 0.9432, 0.7104], ["O", 0.9277, 0.425, 0.6642], ["O", 0.2653, 0.8878, 0.6921], ["O", 0.3698, 0.2751, 0.9016], ["O", 0.5306, 0.1941, 0.9728], ["O", 0.8762, 0.7282, 0.6609], ["Al", 0.6527, 0.2067, 0.9369], ["Al", 0.9501, 0.7828, 0.786], ["Al", 0.4362, 0.1597, 0.9307], ["O", 0.677, 0.5728, 0.809], ["Si", 0.6203, 0.6851, 0.8386], ["O", 0.4743, 0.3685, 0.5716], ["O", 0.9618, 0.0269, 0.8996], ["Al", 0.7417, 0.2426, 0.6574], ["Al", 0.1955, 0.6291, 0.7561], ["Al", 0.6311, 0.5946, 0.5185], ["Al", 0.1361, 0.8831, 0.7247], ["Al", 0.7336, 0.7299, 0.9337], ["Al", 0.5386, 0.7676, 0.592], ["Al", 0.4596, 0.2277, 0.5372], ["Al", 0.935, 0.4841, 0.7145], ["O", 0.5604, 0.8943, 0.7015], ["Al", 0.884, 0.615, 0.8711], ["Al", 0.0204, 0.1591, 0.9244], ["O", 0.4587, 0.6163, 0.5905], ["O", 0.7196, 0.3433, 0.9391], ["O", 0.065, 0.1294, 0.8179], ["Al", 0.613, 0.334, 0.7445], ["O", 0.4014, 0.0285, 0.7593], ["Al", 0.072, 0.2579, 0.85], ["O", 0.0397, 0.5523, 0.885], ["O", 0.3589, 0.2646, 0.6536], ["O", 0.6141, 0.1429, 0.6533], ["O", 0.3948, 0.3611, 0.817], ["O", 0.6585, 0.732, 0.634], ["O", 0.4322, 0.7858, 0.645], ["Si", 0.1542, 0.6037, 0.5812], ["Al", 0.2705, 0.8213, 0.5599], ["O", 0.819, 0.2653, 0.4985], ["Al", 0.2529, 0.0967, 0.7863], ["Al", 0.0402, 0.9902, 0.8517], ["O", 0.0538, 0.6757, 0.5568], ["Al", 0.3276, 0.9046, 0.637], ["Al", 0.6417, 0.9832, 0.6545], ["O", 0.8273, 0.7794, 0.4967], ["O", 0.8236, 0.8231, 0.7509], ["Al", 0.399, 0.5465, 0.7205], ["O", 0.1494, 0.189, 0.8934], ["O", 0.1652, 0.127, 0.6522], ["Al", 0.0143, 0.5657, 0.9412], ["O", 0.8414, 0.1341, 0.7846], ["O", 0.2849, 0.4659, 0.7465], ["O", 0.7206, 0.3424, 0.7893], ["Al", 0.8684, 0.8394, 0.697], ["O", 0.9897, 0.1405, 0.7218], ["Al", 0.0727, 0.2651, 0.5548], ["O", 0.8694, 0.1718, 0.6464], ["O", 0.4109, 0.0218, 0.6609], ["Si", 0.1448, 0.4939, 0.668], ["Al", 0.4735, 0.2499, 0.8521], ["O", 0.1947, 0.5992, 0.8097], ["O", 0.8909, 0.6705, 0.9253], ["O", 0.8127, 0.5415, 0.736], ["Al", 0.9792, 0.7349, 0.5127], ["O", 0.3065, 0.4965, 0.8829], ["O", 0.1803, 0.9531, 0.8653], ["O", 0.566, 0.3911, 0.8603], ["O", 0.484, 0.541, 0.5115], ["O", 0.2112, 0.2355, 0.7599], ["O", 0.1578, 0.4445, 0.9471], ["O", 0.9717, 0.3539, 0.748], ["O", 0.4851, 0.5953, 0.6762], ["Al", 0.6636, 0.843, 0.758], ["Al", 0.1163, 0.0475, 0.6078], ["O", 0.9023, 0.4654, 0.9589], ["Al", 0.8493, 0.4049, 0.5221], ["Si", 0.5273, 0.1004, 0.769], ["O", 0.8309, 0.8205, 0.5814], ["O", 0.181, 0.292, 0.5946], ["Al", 0.263, 0.3678, 0.7877], ["O", 0.1013, 0.1218, 0.9751], ["Al", 0.7313, 0.1411, 0.5188], ["Si", 0.8022, 0.7133, 0.6171], ["O", 0.6351, 0.7275, 0.5483], ["O", 0.658, 0.6094, 0.465], ["O", 0.5982, 0.9354, 0.6029], ["O", 0.245, 0.7074, 0.6021], ["O", 0.7854, 0.9618, 0.6766], ["O", 0.1008, 0.633, 0.9828], ["Al", 0.7017, 0.4341, 0.8364], ["O", 0.0931, 0.5328, 0.6216], ["O", 0.5217, 0.2117, 0.7379], ["Si", 0.2222, 0.2557, 0.6414], ["O", 0.323, 0.0559, 0.9354], ["O", 0.3312, 0.1294, 0.8351], ["O", 0.9441, 0.2678, 0.8796], ["O", 0.8182, 0.4644, 0.8716], ["O", 0.4406, 0.0843, 0.5111], ["Al", 0.5607, 0.731, 0.6802], ["O", 0.725, 0.3577, 0.6185], ["O", 0.7366, 0.2877, 0.7124], ["O", 0.2818, 0.5324, 0.6648], ["O", 0.5554, 0.1641, 0.8944], ["O", 0.3958, 0.3251, 0.4917], ["Al", 0.4003, 0.5029, 0.5567], ["O", 0.3303, 0.6824, 0.7352], ["O", 0.9175, 0.5155, 0.4955], ["O", 0.6054, 0.943, 0.5176], ["O", 0.9302, 0.2478, 0.9561], ["O", 0.8049, 0.8747, 0.9487], ["O", 0.5866, 0.7972, 0.9441], ["Al", 0.0861, 0.2631, 0.7243], ["Al", 0.8673, 0.3605, 0.9167], ["Al", 0.7309, 0.8578, 0.5364], ["O", 0.9849, 0.9732, 0.6208], ["O", 0.4409, 0.1285, 0.5849], ["O", 0.75, 0.0023, 0.8595], ["Al", 0.9924, 0.0588, 0.7721], ["O", 0.8062, 0.0193, 0.5404], ["O", 0.0089, 0.9008, 0.5177], ["Al", 0.4389, 0.4882, 0.8509], ["Al", 0.8372, 0.2722, 0.7568], ["O", 0.2223, 0.9383, 0.5967], ["Al", 0.5003, 0.9957, 0.5574], ["O", 0.9405, 0.363, 0.5673], ["O", 0.4171, 0.8634, 0.5702], ["Al", 0.2543, 0.0759, 0.8822], ["O", 0.6397, 0.005, 0.7679], ["O", 0.1492, 0.3437, 0.6777], ["O", 0.0837, 0.5496, 0.7113], ["O", 0.9982, 0.9256, 0.7023], ["O", 0.4928, 0.6304, 0.8497], ["O", 0.619, 0.8001, 0.809], ["Al", 0.4598, 0.1572, 0.639], ["O", 0.1385, 0.2641, 0.5049], ["O", 0.9178, 0.6836, 0.8238], ["O", 0.7156, 0.691, 0.8775], ["O", 0.5492, 0.474, 0.742], ["O", 0.5691, 0.1546, 0.8151], ["Al", 0.8106, 0.9888, 0.909], ["O", 0.3621, 0.3919, 0.9781], ["O", 0.0854, 0.7571, 0.7534], ["O", 0.9687, 0.9298, 0.8063], ["O", 0.7041, 0.4603, 0.5383], ["Al", 0.7183, 0.0738, 0.8141], ["Al", 0.372, 0.6362, 0.6372], ["Al", 0.8713, 0.4406, 0.6137], ["O", 0.7406, 0.0846, 0.9472], ["O", 0.0681, 0.6762, 0.4695], ["Al", 0.6739, 0.5727, 0.7517], ["O", 0.2465, 0.5197, 0.5561], ["O", 0.1552, 0.0008, 0.7606], ["O", 0.0416, 0.1101, 0.5634], ["Al", 0.6314, 0.361, 0.5734], ["O", 0.6247, 0.2212, 0.5475], ["O", 0.6774, 0.6139, 0.9716], ["O", 0.1497, 0.3762, 0.829]]}, "structure_after_r2scan": {"lattice_angstrom": [[11.336, 0.0, 0.0], [0.0, 11.336, 0.0], [0.0, 0.0, 31.209]], "sites_fractional": [["Ga", 0.008, 0.9705, 0.462], ["Ga", 0.2546, 0.2645, 0.4649], ["Ga", 0.0077, 0.5302, 0.4476], ["Ga", 0.2231, 0.7318, 0.4563], ["Ga", 0.5339, 0.018, 0.4658], ["Ga", 0.7541, 0.2374, 0.4415], ["Ga", 0.4726, 0.458, 0.4596], ["Ga", 0.7498, 0.7269, 0.4461], ["As", 0.1332, 0.3826, 0.4126], ["As", 0.3737, 0.1234, 0.4156], ["As", 0.1346, 0.8769, 0.4081], ["As", 0.3678, 0.6121, 0.4147], ["As", 0.6211, 0.3752, 0.4089], ["As", 0.8961, 0.1097, 0.4094], ["As", 0.622, 0.8749, 0.4125], ["As", 0.8787, 0.6268, 0.3983], ["Ga", 0.0108, 0.2547, 0.3652], ["Ga", 0.258, 0.0104, 0.3643], ["Ga", 0.0055, 0.7573, 0.3607], ["Ga", 0.25, 0.5006, 0.3631], ["Ga", 0.493, 0.2439, 0.3653], ["Ga", 0.7479, 0.9941, 0.3647], ["Ga", 0.4974, 0.7468, 0.367], ["Ga", 0.7455, 0.4983, 0.3616], ["As", 0.125, 0.125, 0.3178], ["As", 0.375, 0.375, 0.3178], ["As", 0.125, 0.625, 0.3178], ["As", 0.375, 0.875, 0.3178], ["As", 0.625, 0.125, 0.3178], ["As", 0.875, 0.375, 0.3178], ["As", 0.625, 0.625, 0.3178], ["As", 0.875, 0.875, 0.3178], ["Ga", 0.0, 0.0, 0.2724], ["Ga", 0.25, 0.25, 0.2724], ["Ga", 0.0, 0.5, 0.2724], ["Ga", 0.25, 0.75, 0.2724], ["Ga", 0.5, 0.0, 0.2724], ["Ga", 0.75, 0.25, 0.2724], ["Ga", 0.5, 0.5, 0.2724], ["Ga", 0.75, 0.75, 0.2724], ["As", 0.125, 0.375, 0.227], ["As", 0.375, 0.125, 0.227], ["As", 0.125, 0.875, 0.227], ["As", 0.375, 0.625, 0.227], ["As", 0.625, 0.375, 0.227], ["As", 0.875, 0.125, 0.227], ["As", 0.625, 0.875, 0.227], ["As", 0.875, 0.625, 0.227], ["Ga", 0.0, 0.25, 0.1816], ["Ga", 0.25, 0.0, 0.1816], ["Ga", 0.0, 0.75, 0.1816], ["Ga", 0.25, 0.5, 0.1816], ["Ga", 0.5, 0.25, 0.1816], ["Ga", 0.75, 0.0, 0.1816], ["Ga", 0.5, 0.75, 0.1816], ["Ga", 0.75, 0.5, 0.1816], ["As", 0.125, 0.125, 0.1362], ["As", 0.375, 0.375, 0.1362], ["As", 0.125, 0.625, 0.1362], ["As", 0.375, 0.875, 0.1362], ["As", 0.625, 0.125, 0.1362], ["As", 0.875, 0.375, 0.1362], ["As", 0.625, 0.625, 0.1362], ["As", 0.875, 0.875, 0.1362], ["Ga", 0.0022, 0.9975, 0.0905], ["Ga", 0.2418, 0.2544, 0.0929], ["Ga", 0.9931, 0.5052, 0.0922], ["Ga", 0.2596, 0.7496, 0.087], ["Ga", 0.4987, 0.0004, 0.0892], ["Ga", 0.7497, 0.2462, 0.0898], ["Ga", 0.4985, 0.5081, 0.0885], ["Ga", 0.7495, 0.7524, 0.0907], ["As", 0.1122, 0.3725, 0.0483], ["As", 0.3644, 0.1339, 0.0465], ["As", 0.1402, 0.8886, 0.0411], ["As", 0.3775, 0.6235, 0.0355], ["As", 0.6364, 0.387, 0.0449], ["As", 0.8633, 0.1036, 0.0454], ["As", 0.6176, 0.8667, 0.043], ["As", 0.862, 0.6176, 0.0458], ["Ga", 0.0018, 0.2254, 0.0077], ["Ga", 0.2382, 0.0429, 0.9907], ["Ga", 0.0215, 0.7277, 0.017], ["Ga", 0.2211, 0.4968, 0.9989], ["Ga", 0.4658, 0.2987, 0.0116], ["Ga", 0.7472, 0.9692, 0.9929], ["Ga", 0.5477, 0.7136, 0.9893], ["Ga", 0.753, 0.4714, 0.9829], ["O", 0.2608, 0.7971, 0.5064], ["O", 0.6302, 0.7015, 0.7303], ["Al", 0.9297, 0.0433, 0.6694], ["O", 0.6638, 0.12, 0.4675], ["Al", 0.166, 0.5166, 0.8539], ["Al", 0.9396, 0.9774, 0.5651], ["O", 0.8258, 0.5784, 0.5989], ["Al", 0.2942, 0.3882, 0.9257], ["Al", 0.4072, 0.9361, 0.7093], ["O", 0.9311, 0.4214, 0.6633], ["O", 0.2657, 0.8808, 0.6909], ["O", 0.3695, 0.2692, 0.9008], ["O", 0.5319, 0.1919, 0.9725], ["O", 0.8778, 0.723, 0.6609], ["Al", 0.6534, 0.2028, 0.9365], ["Al", 0.9525, 0.7767, 0.7859], ["Al", 0.437, 0.1557, 0.9308], ["O", 0.6779, 0.5665, 0.8088], ["Si", 0.6213, 0.6785, 0.8388], ["O", 0.4747, 0.3655, 0.5713], ["O", 0.9631, 0.022, 0.8993], ["Al", 0.7412, 0.2362, 0.657], ["Al", 0.1986, 0.6238, 0.7558], ["Al", 0.633, 0.5913, 0.5183], ["Al", 0.1377, 0.8774, 0.7241], ["Al", 0.7372, 0.726, 0.9334], ["Al", 0.5401, 0.7639, 0.5923], ["Al", 0.4596, 0.2239, 0.537], ["Al", 0.9364, 0.4788, 0.7138], ["O", 0.5616, 0.8887, 0.7008], ["Al", 0.8854, 0.609, 0.8709], ["Al", 0.0225, 0.1535, 0.9243], ["O", 0.4599, 0.6126, 0.5902], ["O", 0.7207, 0.3394, 0.9389], ["O", 0.064, 0.1245, 0.8167], ["Al", 0.6145, 0.3269, 0.7449], ["O", 0.4025, 0.0221, 0.758], ["Al", 0.0716, 0.2523, 0.8492], ["O", 0.0407, 0.5466, 0.8841], ["O", 0.3611, 0.2606, 0.6534], ["O", 0.6145, 0.1363, 0.6531], ["O", 0.3953, 0.3551, 0.8164], ["O", 0.6597, 0.7253, 0.634], ["O", 0.4346, 0.7794, 0.6451], ["Si", 0.1561, 0.6029, 0.5806], ["Al", 0.2708, 0.8199, 0.559], ["O", 0.8192, 0.2598, 0.4984], ["Al", 0.2547, 0.0909, 0.7853], ["Al", 0.0408, 0.9858, 0.8511], ["O", 0.0571, 0.6769, 0.5562], ["Al", 0.3295, 0.897, 0.6355], ["Al", 0.6429, 0.9766, 0.6547], ["O", 0.83, 0.7782, 0.4969], ["O", 0.8251, 0.8162, 0.7509], ["Al", 0.4026, 0.5405, 0.7211], ["O", 0.1492, 0.182, 0.892], ["O", 0.1667, 0.1251, 0.6519], ["Al", 0.0175, 0.5598, 0.9406], ["O", 0.8414, 0.1267, 0.7829], ["O", 0.2865, 0.4606, 0.7459], ["O", 0.7229, 0.3361, 0.7891], ["Al", 0.8698, 0.8338, 0.6971], ["O", 0.9914, 0.1343, 0.7206], ["Al", 0.074, 0.2627, 0.5547], ["O", 0.8683, 0.1651, 0.6459], ["O", 0.411, 0.0152, 0.66], ["Si", 0.1439, 0.4904, 0.6669], ["Al", 0.4735, 0.2436, 0.8517], ["O", 0.1957, 0.5934, 0.8092], ["O", 0.8929, 0.665, 0.9249], ["O", 0.8131, 0.535, 0.7351], ["Al", 0.9826, 0.7374, 0.5122], ["O", 0.3072, 0.4903, 0.8821], ["O", 0.1808, 0.9485, 0.8642], ["O", 0.5672, 0.3844, 0.8594], ["O", 0.4854, 0.5387, 0.511], ["O", 0.2131, 0.2298, 0.7587], ["O", 0.1584, 0.439, 0.9462], ["O", 0.9726, 0.3478, 0.7466], ["O", 0.4863, 0.5881, 0.6761], ["Al", 0.6653, 0.8358, 0.7585], ["Al", 0.1183, 0.0449, 0.6077], ["O", 0.9052, 0.4602, 0.9583], ["Al", 0.8498, 0.3996, 0.5216], ["Si", 0.5283, 0.0932, 0.7685], ["O", 0.8314, 0.8159, 0.5819], ["O", 0.1831, 0.2905, 0.5943], ["Al", 0.264, 0.3618, 0.7869], ["O", 0.1035, 0.1196, 0.9748], ["Al", 0.7304, 0.1357, 0.5185], ["Si", 0.8033, 0.7087, 0.6172], ["O", 0.6355, 0.7245, 0.5481], ["O", 0.6601, 0.6075, 0.4649], ["O", 0.5999, 0.9292, 0.603], ["O", 0.2474, 0.7056, 0.6016], ["O", 0.7867, 0.9555, 0.6764], ["O", 0.1029, 0.629, 0.9818], ["Al", 0.703, 0.4279, 0.8361], ["O", 0.0936, 0.5311, 0.6204], ["O", 0.5233, 0.2048, 0.7374], ["Si", 0.2244, 0.2534, 0.6411], ["O", 0.3241, 0.051, 0.9346], ["O", 0.3326, 0.123, 0.8339], ["O", 0.9444, 0.2641, 0.8788], ["O", 0.8188, 0.4592, 0.8712], ["O", 0.4416, 0.0804, 0.5111], ["Al", 0.562, 0.724, 0.6802], ["O", 0.7252, 0.3524, 0.6184], ["O", 0.7371, 0.2823, 0.7119], ["O", 0.2811, 0.5282, 0.6636], ["O", 0.5554, 0.1595, 0.894], ["O", 0.3974, 0.3213, 0.4915], ["Al", 0.4019, 0.5003, 0.5562], ["O", 0.3339, 0.6766, 0.7352], ["O", 0.9178, 0.5082, 0.4942], ["O", 0.6078, 0.9414, 0.5181], ["O", 0.9308, 0.2418, 0.9553], ["O", 0.8089, 0.8702, 0.9485], ["O", 0.5908, 0.7956, 0.9431], ["Al", 0.0874, 0.2571, 0.7233], ["Al", 0.8685, 0.355, 0.9168], ["Al", 0.7322, 0.8547, 0.537], ["O", 0.9873, 0.9699, 0.6207], ["O", 0.4421, 0.1247, 0.5848], ["O", 0.7524, 0.9969, 0.8587], ["Al", 0.9937, 0.0522, 0.7711], ["O", 0.8071, 0.0163, 0.541], ["O", 0.0112, 0.9015, 0.5177], ["Al", 0.44, 0.4809, 0.8507], ["Al", 0.8386, 0.2661, 0.756], ["O", 0.2225, 0.9352, 0.5962], ["Al", 0.5016, 0.9924, 0.5576], ["O", 0.9406, 0.3591, 0.5672], ["O", 0.417, 0.8608, 0.5712], ["Al", 0.2562, 0.0699, 0.8814], ["O", 0.6403, 0.9974, 0.7678], ["O", 0.1504, 0.3405, 0.6771], ["O", 0.0845, 0.5456, 0.7106], ["O", 0.9991, 0.9199, 0.7022], ["O", 0.4941, 0.6231, 0.8499], ["O", 0.6193, 0.7932, 0.8091], ["Al", 0.4604, 0.1512, 0.6391], ["O", 0.1386, 0.2607, 0.5045], ["O", 0.9182, 0.6771, 0.8233], ["O", 0.7179, 0.6854, 0.8773], ["O", 0.5511, 0.4674, 0.742], ["O", 0.5701, 0.1487, 0.8144], ["Al", 0.8115, 0.9841, 0.9086], ["O", 0.3631, 0.3882, 0.9774], ["O", 0.0876, 0.7514, 0.753], ["O", 0.9709, 0.9238, 0.8055], ["O", 0.7047, 0.456, 0.5381], ["Al", 0.7194, 0.0681, 0.8135], ["Al", 0.3739, 0.6304, 0.6372], ["Al", 0.8709, 0.4358, 0.6134], ["O", 0.7411, 0.0799, 0.9465], ["O", 0.0695, 0.6755, 0.4692], ["Al", 0.6754, 0.5668, 0.7517], ["O", 0.2481, 0.5191, 0.5551], ["O", 0.1568, 0.9952, 0.7598], ["O", 0.0433, 0.1087, 0.5637], ["Al", 0.6315, 0.3567, 0.5731], ["O", 0.6245, 0.2181, 0.5468], ["O", 0.6782, 0.6104, 0.9706], ["O", 0.1502, 0.3701, 0.8279]]}, "definitions": "The barrier for holes is the channel's valence edge less the insulator's, and that for electrons is the insulator's conduction edge less the channel's. By our own rule, the glass's valence edge passes over one filled level for every 20 anions, which in oxides usually puts it 0.2 to 0.7 eV under the highest, and with nitrogen can put it further. Its conduction edge passes over up to as many empty levels that are spread over fewer than ten atoms.", "run_times": ["r²SCAN and HSE06 on the channel's crystal in our DFT code (8 atoms): 46 s on 16 vCPUs (Intel Xeon).", "melt, quench and vibrations of the glass with PET-MAD, 6 runs (125 atoms): 2,697 to 4,099 s each on 4 vCPUs (AMD EPYC).", "r²SCAN relaxation of the glass in our DFT code, 6 runs (125 atoms): 99 to 333 s each on 16 vCPUs (AMD EPYC, Intel Xeon).", "levels of the glass in our DFT code, once with HSE06 and twice with dielectric-dependent PBE0, 6 runs (125 atoms): 133 to 356 s each on 16 vCPUs (AMD EPYC, Intel Xeon).", "melt and quench of the insulator on the channel with PET-MAD, 10 runs (253 atoms): 707 to 1,583 s each on 16 vCPUs (Intel Xeon).", "r²SCAN relaxation of the stack in our DFT code, 10 runs (253 atoms): 194 to 697 s each on 16 vCPUs (Intel Xeon)."]}